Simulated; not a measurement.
{"formula": "CsPaTeO6", "space_group": "Imma", "property": "refractive index and optical absorption", "method": {"name": "r²SCAN by independent particles, moved to HSE06's gap, without excitons, local fields, phonons or spin–orbit coupling", "program": "dft", "known_error": "In our tests on 54 crystals with direct gaps over 1.2 eV, it missed the refractive index measured below the gap by 3% on average, while Abbe numbers were about a quarter too high, and absorption near the edge was often only half the measured."}, "notes": ["If p, d or f levels of Pa and Te form a band edge, spin–orbit coupling mixes them, which can brighten a weak or forbidden transition, though not one that parity forbids, and can shrink the spread between polarisations. r²SCAN misplaces the f levels of Pa, so the transitions from or to them are unreliable.", "The onsets share the error of HSE06's gap. In our three tests on gaps that end in an empty f level, HSE06 without spin–orbit coupling lay 0 to 1.1 eV above the measured optical gap.", "Coordinates of k are in the reciprocal axes of the conventional cell.", "The remaining notes are on the crystal's structure and ground state.", "Few compounds of Pa have been made, so a missing competing phase is likelier than usual.", "Where empty 5f levels set the gap, that in r²SCAN can be far narrower than a hybrid functional's, and we haven't tested it against measurement.", "With spin–orbit coupling a gap in r²SCAN is usually too narrow, so it needn't be nearer the real one than the gap without."], "caution": "Some of these results are doubtful; see the notes after them.", "structure": {"cell": {"a": 7.39, "b": 7.933, "c": 10.935}, "sites": [["Cs", "4e", 0, 0.25, 0.6149], ["Pa", "4a", 0, 0, 0], ["Te", "4c", 0.25, 0.25, 0.25], ["O", "4e", 0, 0.25, 0.3083], ["O", "4e", 0, 0.25, 0.9269], ["O", "16j", 0.2044, 0.0789, 0.1312]], "relaxed_in": "r²SCAN", "starting_structure": "a calculated one from the Alexandria database"}, "values": {"refractive_index_at_long_wavelengths": 1.85, "electronic_permittivity": 3.42, "refractive_index_at_589_nm": 1.88, "refractive_index_at_589_nm_by_polarisation": {"along a": 1.87, "along b": 1.9, "along c": 1.88}, "birefringence_at_long_wavelengths": 0.032, "birefringence_at_589_nm": 0.033, "abbe_number": 35, "onset_of_direct_absorption_at_1_per_μm_eV": 4.56, "onset_above_band_gap_eV": 0.56, "onset_of_direct_absorption_at_10_per_μm_eV": 5.29, "direct_absorption_at_589_nm_per_μm": 0, "efficiency_of_an_ideal_solar_cell_0.5_μm_thick_by_direct_absorption_percent": 0.0}, "ground_state": {"method": "r²SCAN", "program": "dft", "energy_above_hull_meV_per_atom": 0, "magnetic_order": "none"}, "notes_on_the_results": {"notes": ["Every transition is moved up by 1.19 eV, which makes the least direct gap 4.00 eV, as in HSE06. That is also its band gap.", "The transition across r²SCAN's least direct gap, at the zone-boundary point k = (0, 0, 1), is forbidden or nearly so: its Kane energy 2|p|²/m is under 0.01 eV. No transition at that point up to 3.0 eV higher has a mean Kane energy of 1 eV.", "Direct absorption that is under 1 per μm, but can still matter in a thick piece, begins at the least direct gap of 4.00 eV.", "Some polarisation reaches 1 per μm at 4.44 eV, and at 4.68 eV all of them do, a spread of 0.24 eV. By axis, it is first reached at 4.44 eV along a, 4.52 eV along b and 4.68 eV along c.", "Up to 11 eV, the mean ε₂, smoothed by 0.1 eV, has peaks of 2.8 at 6.3 eV, 3.0 at 8.4 eV and 4.2 at 9.8 eV.", "Spin–orbit coupling, which is left out, narrows the least direct gap by 0.11 eV, and may move the onsets by as much."]}, "run_times": {"this_property": ["HSE06 single point with band energies (18 atoms, 3×3×3 k-mesh, bands at 5 k-points): 89 s on 16 vCPUs (Intel Xeon).", "r²SCAN single point with independent-particle optics (18 atoms, 48 k-points, 12-point k-mesh for the optics, 162 bands, k·p interpolation between the k-points): 1.9 min on 4 vCPUs (Intel Xeon).", "r²SCAN single point with independent-particle optics (18 atoms, 48 k-points, 1 k-point for the optics, 56 empty bands): 36 s on 4 vCPUs (Intel Xeon).", "Together these used 34 vCPU-minutes."]}}